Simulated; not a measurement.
{"formula": "ZnScGaO4", "space_group": "R3m", "property": "effective masses", "method": {"name": "r²SCAN without spin–orbit coupling or phonons, as the bare bands' conductivity masses, averaged over each edge's carriers at 300 K", "program": "The DFT code and BoltzTraP2 26.3.1", "known_error": "In our tests against HSE06 with spin–orbit coupling, r²SCAN's mean masses were 8% off for the electrons of 12 semiconductors and 13% off for the holes of nine, which were mostly too light."}, "notes": ["A carrier's mass is the harmonic mean over directions.", "The distance to the next band is the least at one k-point, among the states within 0.1 eV of the edge.", "Values are capped at 50 mₑ. A heavier mass is only rough, and the interpolation's noise can make it far too light.", "Coordinates of k are in the reciprocal axes of the conventional cell.", "The remaining notes are on the crystal's structure and ground state.", "The gap in r²SCAN is typically 20 to 30% too narrow, by our tests."], "structure": {"cell": {"a": 3.271, "c": 25.517}, "sites": [["Zn", "3a", 0, 0, 0], ["Sc", "3a", 0, 0, 0.2169], ["Ga", "3a", 0, 0, 0.4347], ["O", "3a", 0, 0, 0.102], ["O", "3a", 0, 0, 0.3575], ["O", "3a", 0, 0, 0.5113], ["O", "3a", 0, 0, 0.9234]], "relaxed_in": "r²SCAN", "starting_structure": "a calculated one, made by putting other elements into a structure from the Materials Project or the Crystallography Open Database and relaxing it with the learned potential PET-OMat"}, "values": {"electron_mass_mₑ": 0.37, "electron_masses_by_direction_mₑ": {"in the ab plane": 0.36, "along c": 0.4}, "electron_density_of_states_mass_mₑ": 0.37, "effective_density_of_conduction_states_at_300_K_per_cm3": 5.6e+18, "conduction_bottom_at": "Γ", "distance_to_the_next_conduction_band_eV": 1.93, "hole_mass_mₑ": 2.5, "hole_masses_by_direction_mₑ": {"in the ab plane": 1.6, "along c": "over 50"}, "hole_density_of_states_mass_mₑ": 6.3, "effective_density_of_valence_states_at_300_K_per_cm3": 3.9e+20, "valence_top_at": "zone-boundary point k = (0, 0, 1.5)", "distance_to_the_next_valence_band_eV": 0.0}, "ground_state": {"method": "r²SCAN", "program": "dft", "energy_above_hull_meV_per_atom": 36, "magnetic_order": "none"}, "notes_on_the_results": {"notes": ["The valence band comes within 0.02 eV of its top at Γ too.", "Holes, whose edge lies at the zone-boundary point k = (0, 0, 1.5): 1.65 mₑ in the ab plane and 71 along c, with a harmonic mean of 2.45. Their band comes within 0.02 eV of that edge at Γ, where the gap counts as direct. Their density-of-states mass, with all bands and valleys, is 6.25 mₑ. Two bands meet at the edge."]}, "run_times": {"this_property": ["r²SCAN single point with band energies, 6 runs (7 atoms, 121 k-points): from 7 s (bands at 22 k-points) to 23 s (bands at 320 k-points) on 4 vCPUs (AMD EPYC), summing to 79 s.", "BoltzTraP2, band interpolation and Boltzmann transport (7 atoms, 4 bands, 319 irreducible k-points): 26 s on 4 vCPUs (Intel Xeon).", "Together these used 7.0 vCPU-minutes."]}}